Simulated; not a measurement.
{"formula": "La5Nb2O12", "space_group": "C2/m", "property": "band gap and magnetic moments under pressure", "method": {"name": "r²SCAN, from cells of slightly less and more volume with the shape and atoms relaxed, at 0 K", "program": "dft", "known_error": "In our tests of r²SCAN on nine mostly stiff crystals without moments, the gap's dE/d ln V was on average 1.0 eV from the measured one and its dE/dP 7 meV per GPa, though a soft crystal's error per GPa can be many times that, and those tests say nothing of a magnet's slopes."}, "notes": ["The remaining notes are on the crystal's structure and ground state.", "r²SCAN can choose the wrong magnetic order, or give one to a crystal that really has none."], "caution": "Some of these results are doubtful; see the notes after them.", "values": {"gap_slope_with_pressure_meV_per_GPa": -3.1, "gap_slope_with_log_volume_eV": 0.44, "least_direct_gap_slope_with_log_volume_eV": 0.7, "log_moment_slope_with_log_volume": 0.49, "hydrostatic_bulk_modulus_GPa": 141}, "structure": {"cell": {"a": 12.963, "b": 6.119, "c": 7.856, "beta": 107.49}, "sites": [["La", "2a", 0, 0, 0], ["La", "4i", 0.3078, 0, 0.1408], ["La", "4i", 0.3084, 0, 0.6691], ["Nb", "4h", 0, 0.2334, 0.5], ["O", "4i", 0.0016, 0, 0.6853], ["O", "4i", 0.4989, 0, 0.6722], ["O", "8j", 0.1561, 0.2495, 0.0789], ["O", "8j", 0.1577, 0.261, 0.5776]], "relaxed_in": "r²SCAN", "starting_structure": "a calculated one from the Alexandria database"}, "ground_state": {"method": "r²SCAN", "program": "dft", "energy_above_hull_meV_per_atom": 12, "band_gap_eV": 1.0, "magnetic_order": "antiferromagnetic"}, "notes_on_the_results": {"notes": ["With 2% less and more volume (steps of 0.02 in ln V), and the shape and atoms relaxed, in the same magnetic order, the pressure changes by +2.94 and −2.70 GPa, which is a bulk modulus of 141 GPa. Each 1% of volume changes a by 0.29%, b by 0.34% and c by 0.38%, and the angles too.", "The r²SCAN gap changes by −10 meV when squeezed and by +8 meV when stretched, so dE/d ln V is 0.44 eV and dE/dP is −3.1 meV per GPa.", "The least direct gap changes by −16 meV when squeezed and by +12 meV when stretched, so its dE/d ln V is 0.70 eV and its dE/dP is −5.0 meV per GPa.", "The integral of the spin density's size, which is 0.06 μB per atom, changes by −1.07% when squeezed and by +0.88% when stretched, so d ln m/d ln V is 0.49.", "A slope of under 1 eV in the volume is within the method's error, so even its sign is unsure.", "The remaining notes are on the crystal's structure and ground state.", "Where a spin is spread over several atoms, as here, the gap in r²SCAN was typically about half of HSE06's in our tests."]}, "run_times": {"this_property": ["r²SCAN relaxation in a fixed cell, 9 runs (38 atoms, 72 k-points, spin-polarised): from 2.4 min (2 steps) to 11 min (8 steps) on 16 vCPUs (AMD EPYC), summing to 63 min.", "r²SCAN single point with band energies, 3 runs (38 atoms, 72 k-points, bands at 65 k-points, spin-polarised): 1.9 to 4.2 min each on 16 vCPUs, summing to 10 min.", "Together these used 19 vCPU-hours."]}}